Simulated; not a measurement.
{"fragment": "MoO2Cl2", "formula": "MoO2Cl2", "covered_by": "N(CH3)2*, 5 in the cell, or 4.0 a nm²", "face": "tetragonal MoSi₂(112)", "about": "Part of a network of reactions for the thermal atomic layer deposition of MoSi2 on itself. The slab was cut from the crystal at rev-vdW-DF2's lattice (a = 3.215, c = 7.867 Å), and is 8.3 Å thick, with its lowest 57% of atoms held and Si outermost. In rev-vdW-DF2 it had the lowest surface energy of 19 endings of 9 low-index faces that aren't polar, each in its smallest cell, at chemical potentials midway between those of the film's equilibria with its two neighbouring solids. In rev-vdW-DF2's tests of this slab with Cl, CO and an adatom, a finer k-mesh than the energies' moved an energy of adsorption by up to 0.02 eV (1.8%), a wider cell (where the site was the same) by 0.03 eV (2.3%), and more held layers by 0.09 eV (7.4%), where the percentages are of those energies' mean size. Its outer atoms shift off their symmetric places, in patterns that lie within 0.02 eV a cell of one another. The film is taken to be this form of the crystal, though it may grow in another, or be amorphous.", "method": "Plane-wave PAW DFT in our DFT code. rev-vdW-DF2 made the structures and vibrations, from starts that learned potentials proposed, and r²SCAN+rVV10, optB88-vdW and RPBE are single points on those structures. optB88-vdW is close kin to rev-vdW-DF2, so their agreement shows little. RPBE has no dispersion, so it binds large fragments too weakly, to the slab and to each other. A star marks what is adsorbed. Energies are electronic, with no zero-point energy unless they say so. PET-MAD ran with D3 dispersion. The slab is Mo24Si60, with its lowest 48 atoms held, in a cell of 1.24 nm² by 27.5 Å, with a dipole correction. Its k-mesh is 2×2 shifted for structures and 3×3 for energies, which are extrapolated from a Gaussian smearing of 0.2 eV. Each energy had a search for lower electronic states. rev-vdW-DF2's also tested for a magnet, and the other methods have spin only where it found one. In a bond or a structure the slab's atoms are marked (s) and the layer's (l), and z is from the slab's highest atom under the layer alone. Atoms count as bonded within 1.22 times the sum of their covalent radii plus 0.1 Å, and hollows of different stacking aren't told apart. Wavenumbers are with the slab held still, so by the reduced mass the stretch of a bond to one of its atoms is too low, by up to about half where that atom is much the lighter. The layer is held still too, so the stretch of a heavy atom's bond to one of its light atoms can be several times too low. The layer's copies are spectators, and whatever the equation names is added to them. Every structure has that same count, which stay whole on the slab but are arranged anew, and its energy is taken against the layer alone, as its own search arranged it, which needn't be the lowest way. What is added can squeeze the spectators into the rest of a small cell, which can cost more than on a wide face at this coverage. Only a metal atom that is added, bare or in a complex, may bond to spectators, and not if one of its ligands is their like. Any other bond to one counts as another species, and so as another step. Whether such a layer would form, or last at a process's temperature, isn't tested here.", "the_layer_alone_in_rev-vdW-DF2": {"copies_by_their_bonds": {"N to 1 Si": 5}}, "known_errors": ["Against 9 binding energies of H, O and small molecules on Ru, Rh and Ir, derived from measurements, the mean absolute error was 0.33 eV (29% of the mean size) in rev-vdW-DF2, 0.49 (43%) in r²SCAN+rVV10, 0.33 (29%) in optB88-vdW and 0.29 (25%) in RPBE. In rev-vdW-DF2, all of them were too strong. RPBE's error is mostly that of NH₃ and two alkanes, which it binds too weakly or not at all. In rev-vdW-DF2, 7 differences between them of over 0.2 eV (0.61 on average) were 25% off, and 100% had the right sign. So rev-vdW-DF2 missed our pass mark (0.2 eV and 25%, with differences under 50% off and 85% right in sign). Trends between faces are barely tested. No measured case had a halogen, a precursor or a large ligand, or was on Mo or a compound.", "In all 26 whole reactions that were checked against tabulated enthalpies (of metal halides, carbonyls and RuO₄), all four methods put the way from the gaseous precursor to the film too far uphill, by a mean 1.6 to 1.9 eV a molecule (47% to 57% of the mean size). Their spread doesn't show this error, and how it's shared among the steps is unknown.", "That check is of clean faces. Among spectators only two values were checked, water's binding among O on Ru and CO's barrier to burning among O on Rh (with 0.44 of a layer, against the measured 0.5), and the mean absolute error was 0.18 eV (20% of the mean size) in rev-vdW-DF2, 0.33 (37%) in r²SCAN+rVV10, 0.18 (21%) in optB88-vdW and 0.27 (30%) in RPBE. These are too few for a pass.", "A lower arrangement may exist. A fragment that is no step's reactant has seldom had such a start.", "Of 161 random states and tops on covered faces, a search twice as long from another seed found one lower by over 0.1 eV for 29 (18%), by 1.12 eV at most, and only a higher one for 25. It found one for 1 of the 2 that had none.", "In 14 random cases with no spin in the narrower cells, VASP's r²SCAN+rVV10 gave the saddles' heights over their two ends within 0.008 eV of this program's on average (1.0% of their mean size), and 0.04 eV at worst."], "search": "The learned potential PET-MAD relaxed 56 starts, and then 32 changes to the lowest. The starts brought the free molecule down onto the layer or into a hole in it, or took its poses from the clean face, so a lower form may lie behind a barrier. Some were set aside, as it broke up (7 starts); one of the slab's atoms left its site (2 starts); it bonded to a spectator (1 start). Another learned potential relaxed the lowest again. DFT relaxed 7 of the proposed structures. The given state is from one that was taken from the path of a step.", "reaction": "MoO2Cl2(g) → MoO2Cl2*", "its_energy_eV": {"covered": {"rev-vdW-DF2": -2.66, "r²SCAN+rVV10": -3.26, "optB88-vdW": -2.81, "RPBE": -0.11, "range": "3.15 eV, 143% of their mean size (0.60 eV without RPBE)", "signs": "agree"}, "clean": {"rev-vdW-DF2": -2.96, "r²SCAN+rVV10": -3.25, "optB88-vdW": -3.02, "RPBE": -1.4}}, "rise_from_the_clean_face_eV": {"rev-vdW-DF2": 0.31, "r²SCAN+rVV10": -0.01, "optB88-vdW": 0.21, "RPBE": 1.29, "range": "1.30 eV, 286% of their mean size (0.32 eV without RPBE)", "signs": "too near zero to tell"}, "in_rev-vdW-DF2": {"bonded": "Mo to 2 Mo and 5 Si; Cl to 1 Si; O to 1 Mo and 1 Si; O to 2 Si", "bonded_on_the_clean_face": "Mo to 1 Mo and 3 Si; O to 1 Si (×2)", "bonds_to_the_slab_Å": {"Mo1–Si(s)": [2.54, 2.57, 2.59, 2.7, 2.96], "Mo1–Mo(s)": [3.02, 3.22], "Cl2–Si(s)": [2.21], "O4–Si(s)": [1.73], "O4–Mo(s)": [2.09], "O5–Si(s)": [1.75, 1.77]}, "own_bonds_Å": {"Mo1–Cl2": 2.63, "Mo1–Cl3": 2.4, "Mo1–O4": 2.15, "Mo1–O5": 2.19}, "bader_charge_e": -3.04, "bader_charges_e": {"Mo1": 1.04, "Cl2": -0.65, "Cl3": -0.58, "O4": -1.32, "O5": -1.54}, "work_function_eV": {"the_layer_alone": 3.76, "with_it": 4.31}, "to_the_nearest_spectators_Å": ["Cl3–H(l) 2.50", "Cl3–H(l) 2.64", "Cl2–H(l) 2.66"], "structure_Å": "Mo1 0.00 0.00 0.59; Cl2 -2.05 0.86 2.00; Cl3 0.96 0.10 2.79; O4 1.37 -1.64 0.36; O5 -1.06 -1.85 1.05; Si(s) 0.04 -0.20 -1.94; Mo(s) 2.47 -0.91 -1.27; Mo(s) -0.69 2.22 -1.34; Si(s) 1.69 1.51 -0.66; Si(s) -1.68 -1.76 -0.58; Si(s) 0.29 -2.94 0.71; Si(s) -2.36 0.69 -0.18; H(l) -0.06 2.38 2.71; H(l) 3.50 -0.28 3.35; H(l) -4.09 -0.84 1.78"}, "doubts": ["Some of these results are doubtful; see the notes after them."], "notes_on_the_results": {"doubts": ["MoO2Cl2*, with the layer, moves an atom of the slab by about 1.34 Å, so it doesn't simply lie on the face as that was cut.", "On PET-MAD 9 of 56 starts of MoO2Cl2* broke up, so it may split where it reaches the slab, as most of those starts put it in a ready hole in the layer. Its state is only the lowest that stayed whole.", "In rev-vdW-DF2 1 of 5 starts of MoO2Cl2* on the clean face didn't stay as they were. The lowest of those became MoOCl2* + O*, 0.07 eV below the given state, which may be short-lived."]}, "run_times": ["a search for a fragment's layers with the learned potential PET-MAD (165 atoms): 3,953 s on 16 vCPUs (AMD EPYC).", "anneals by molecular dynamics, and relaxations with a learned potential, and not DFT (129 atoms): 100 s on one shared H100.", "relaxations with a learned potential, and not DFT, 2 runs (129 to 134 atoms): 2 to 3 s each on one shared H100.", "rev-vdW-DF2 relaxation of a slab in our DFT code, 12 runs (129 to 134 atoms): 124 to 955 s each on 16 vCPUs (AMD EPYC, Intel Xeon).", "rev-vdW-DF2 single point on a slab in our DFT code, with a search for lower electronic states, 6 runs (129 to 134 atoms): 21 to 996 s each on 16 vCPUs (AMD EPYC, Intel Xeon).", "a search for a fragment's poses with the learned potential PET-MAD (89 atoms): 1,492 s on 16 vCPUs (AMD EPYC).", "a search for a fragment's poses among spectators with the learned potential PET-MAD (134 atoms): 2,285 s on 16 vCPUs (Intel Xeon).", "r²SCAN+rVV10 single point on a slab in our DFT code, with a search for lower electronic states, 3 runs (129 to 134 atoms): 141 to 206 s each on 16 vCPUs (AMD EPYC, Intel Xeon).", "optB88-vdW single point on a slab in our DFT code, with a search for lower electronic states, 3 runs (129 to 134 atoms): 72 to 152 s each on 16 vCPUs (AMD EPYC, Intel Xeon).", "RPBE single point on a slab in our DFT code, with a search for lower electronic states, 3 runs (129 to 134 atoms): 55 to 71 s each on 16 vCPUs (AMD EPYC, Intel Xeon).", "rev-vdW-DF2 force constants of an adsorbate by finite differences in our DFT code (134 atoms): 365 s on 16 vCPUs (AMD EPYC).", "rev-vdW-DF2 relaxation with a molecule's height held in our DFT code, with the learned potential PET-MAD choosing the steps, 2 runs (134 atoms): 484 to 599 s each on 16 vCPUs (AMD EPYC).", "rev-vdW-DF2 single point on a slab in our DFT code, with a search for lower electronic states (134 atoms): 263 s on 32 vCPUs (AMD EPYC).", "r²SCAN+rVV10 single point on a slab in our DFT code, with a search for lower electronic states (134 atoms): 217 s on 32 vCPUs (AMD EPYC).", "optB88-vdW single point on a slab in our DFT code, with a search for lower electronic states (134 atoms): 246 s on 32 vCPUs (AMD EPYC).", "RPBE single point on a slab in our DFT code, with a search for lower electronic states (134 atoms): 119 s on 32 vCPUs (AMD EPYC)."]}